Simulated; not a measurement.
{"formula": "PuPt5", "space_group": "P6/mmm", "property": "surface energy and work function", "of": {"face": "(1 0 -1 1)", "terminations": ["Pt, with Pt at 0.54 Å and Pt at 1.08 Å beneath it as cut", "PuPt2, with Pt at 1.06 Å beneath it as cut"]}, "method": {"name": "r²SCAN on a slab", "program": "dft", "known_error": "In our r²SCAN tests on four faces of Fe and Ni, work functions were 0.25 to 1.0 eV too low, and Fe's mean surface energy matched measurement; other magnets' are untested."}, "notes": ["The slab was started in the crystal's magnetic order, and no other was tried at the face.", "Its f electrons can settle in other orbitals than the crystal's, which isn't checked directly. In our tests that moved a metal's surface energy by about 0.1 J/m², and made an oxide's far too high.", "The surface stress is rough: in our test on one face of a metal, it went from 0.8 to 1.9 N/m with the mesh and the thickness.", "The moments are sizes, for each element's outermost atoms, however deep those lie. Each is within a sphere whose radius is about 0.4 of its atom's shortest bond, so a change in that bond at the face changes the value by that alone.", "The cut breaks 26.3 Pt–Pt (2.68 to 3.08 Å) and 26.3 Pu–Pt (3.08 to 3.47 Å) bonds per nm², for the two new faces together.", "The slab's two sides differ, so its energy and stress are their means, and any pair of numbers is in the order of the terminations.", "The slab is bare and stoichiometric. A learned potential (PET-OMat) chose its cut and starting positions, from which r²SCAN relaxed it, with its middle held. A reconstruction may have been missed, and no other thickness was tried.", "The values leave out spin–orbit coupling.", "The remaining notes are on the crystal's structure and ground state.", "A partly filled 5f shell has several states in r²SCAN, and a calculation can end in one that is up to 0.1 eV per atom above the lowest, with another gap and another ranking of the magnetic orders. In our tests, r²SCAN's volumes for metals with moments on plutonium ran from 6% too small to 10% too large.", "The ground state's moments on plutonium are the spins alone, without the orbital moments that spin–orbit coupling brings. The real moments on plutonium, and their order, may be quite different, and in many such metals they vanish.", "DFT can miss strong correlation in the 5f bands of plutonium, so the real states at the Fermi level may be quite different.", "r²SCAN can give a metal moments that are too large, or that the real one lacks, and can choose the wrong order."], "caution": "Some of these results are doubtful; see the notes after them.", "structure": {"cell": {"a": 5.359, "c": 4.41}, "sites": [["Pu", "1a", 0, 0, 0], ["Pt", "2c", "1/3", "2/3", 0], ["Pt", "3g", 0.5, 0, 0.5]], "relaxed_in": "r²SCAN", "starting_structure": "a calculated one from the Materials Project", "slab": {"atoms": 24, "thickness_A": 12.8, "surface_cell": {"a": 5.34, "b": 6.95, "gamma": 112.6}}}, "values": {"mean_surface_energy_J_per_m2": 1.8, "work_function_eV": [5.12, 4.35], "mean_tensile_surface_stress_averaged_over_directions_N_per_m": 1.3, "outer_atoms_move_out_from_slab_middle_A": [{"Pt": -0.43}, {"Pt": -0.1, "Pu": -0.47}], "moment_within_spheres_of_topmost_atoms_μB": [{"Pu": 4.44}, {"Pu": 4.89}], "their_moment_within_spheres_in_the_crystal_μB": [{"Pu": 4.85}, {"Pu": 4.85}]}, "ground_state": {"method": "r²SCAN", "program": "dft", "energy_above_hull_meV_per_atom": 0, "magnetic_order": "antiferromagnetic"}, "notes_on_the_results": {"notes": ["Another cut of this face, which the learned potential puts about as low or lower, wasn't calculated to the end or failed a check.", "The remaining notes are on the crystal's structure and ground state.", "In its magnetic order, a distortion strains the crystal by up to 0.3% and shifts atoms by up to 0.01 Å, which is averaged out in the structure that is given.", "Spin–orbit coupling takes the ground state's density of states at the Fermi level from 0.87 to 1.20 per eV per atom. So large a change may come from a sharp peak, and is then unreliable."]}, "run_times": {"this_property": ["The learned potential PET-OMat, first guess at the structure, which DFT may not use (12 atoms): 8 s on 4 vCPUs (AMD EPYC).", "The learned potential PET-OMat, screening and relaxations of candidate slabs, 3 runs (at most 96 atoms): from 48 s (1 face) to 5.1 min (12 faces) on 16 vCPUs, summing to 7.0 min.", "r²SCAN relaxation in a fixed cell, with its SCF unconverged, 2 runs (spin-polarised, cell with vacuum): 11 min (24 atoms, 49 k-points) and 28 min (36 atoms, 36 k-points) on 16 vCPUs (AMD EPYC).", "r²SCAN relaxation in a fixed cell, unfinished (36 atoms, 36 k-points, spin-polarised, cell with vacuum): 5.0 h on 32 vCPUs (AMD EPYC).", "r²SCAN relaxation in a fixed cell, 2 runs (spin-polarised, cell with vacuum): 56 min (36 atoms, 28 k-points, 10 steps) and 2.0 h (48 atoms, 21 k-points, 7 steps) on 16 vCPUs (AMD EPYC).", "r²SCAN relaxation in a fixed cell (24 atoms, 49 k-points, spin-polarised, cell with vacuum, 6 steps): 52 min on 32 vCPUs (Intel Xeon).", "r²SCAN single point, 2 runs (spin-polarised): 2.0 min (12 atoms, 11×11×11 k-mesh) and 42 min (36 atoms, 66 k-points, cell with vacuum) on 16 vCPUs (AMD EPYC).", "r²SCAN single point, 2 runs (spin-polarised): 6.9 min (24 atoms, 121 k-points, cell with vacuum) and 38 min (12 atoms, 990 k-points) on 32 vCPUs.", "r²SCAN single point, with its SCF unconverged (12 atoms, 990 k-points, spin-polarised): 12 min on 16 vCPUs (AMD EPYC).", "r²SCAN single point, with its SCF unconverged, 2 runs (48 atoms, 55 k-points, spin-polarised, cell with vacuum): 66 min to 1.9 h each on 32 vCPUs (AMD EPYC).", "r²SCAN single point, out of memory (48 atoms, 55 k-points, spin-polarised, cell with vacuum): 5 s on 32 vCPUs (AMD EPYC).", "Together these used 381 vCPU-hours.", "These runs were for 4 cuts of its faces together."]}}